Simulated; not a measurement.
{"formula": "MnZrSnO6", "space_group": "P4_2nm", "property": "lattice thermal conductivity", "of": {"temperature_K": 600}, "method": {"name": "the phonons' Boltzmann equation with three-phonon, four-phonon and isotope scattering but none by spins, and wave-like tunnelling between branches, on forces from r²SCAN+U", "program": "The DFT code, phono3py 4.13 and FourPhonon 1.3, with our own scripts for the force constants", "known_error": "In our test of r²SCAN near 300 K on 44 crystals that are bonded in three dimensions, it lay typically 13% above single crystals' measured values and 50% above polycrystals', and one in ten was off by a factor of 2. None of those was a metal or a magnet, or held hydrogen."}, "notes": ["The crystal is taken as perfectly ordered, and any mixing of its elements on one kind of site, as in a solid solution, would usually lower the conductivity, and greatly if their masses differ widely.", "The conductivity is a mean over directions, for the perfect lattice as it is at 0 K, whether or not that survives to this temperature.", "The force constants were fitted to the forces in 40 randomly displaced supercells, with Born charges found by perturbation theory with PBEsol+U, on the crystal as relaxed in that, with a U of 3.9 eV on Mn.", "The forces are those of the antiferromagnetic state that was calculated, at 0 K. Heat that the spins carry is left out, and so is their scattering of phonons. That scattering would lower the lattice's part, above all where the spins are disordered. In our test at 300 K, MnF₂, MnO and MnTe, and NiO and Fe₂O₃ with a U, came out at 0.7 to 1.4 times their measured conductivities, but Cr₂O₃ at 3.4 times.", "The strongest bonds set the cubic forces' share, which says little of a loosely held atom.", "The carriers' medians are weighted by the heat that each mode carries, and that of the free path needn't be the product of the other two. These medians follow whichever modes still carry the heat, so more scattering can raise them.", "Branches are counted from the lowest at each wavevector.", "The phonons' mesh has 405 wavevectors, and a listed mode's share of the heat is that of all its equivalent wavevectors together. The modes nearest Γ also stand for the longer waves that the mesh misses, so their shares, and those of the lowest frequencies, depend on the mesh.", "Tunnelling between branches is in the conductivity, and is left out of the shares of the heat and of the medians.", "The heat capacity and the diffusivity too are the vibrations' alone.", "Wavevectors q are in the reciprocal axes of the conventional cell.", "The values leave out spin–orbit coupling.", "The remaining notes are on the crystal's structure and ground state.", "In our tests on oxides, the gap in r²SCAN with a U missed measured ones by 0.5 eV on average, and was about as often too wide as too narrow.", "r²SCAN+U can choose the wrong magnetic order, or give one to a crystal that really has none."], "values": {"conductivity_W_per_m_K": 7.2, "conductivity_by_axis_W_per_m_K": {"a": 7.1, "b": 7.1, "c": 7.2}, "isotopically_pure_conductivity_W_per_m_K": 7.2, "conductivity_in_100_nm_grains_W_per_m_K": 5.3, "conductivity_by_axis_within_one_100_nm_grain_W_per_m_K": {"a": 5.5, "b": 5.5, "c": 5.0}, "frequency_below_which_heat_is_carried_in_100_nm_grains_cm-1": {"50%": 106, "90%": 260}, "percent_of_heat_by_the_lowest_three_branches_in_100_nm_grains": 54, "lattice_thermal_diffusivity_mm2_per_s": 2.1, "isochoric_heat_capacity_MJ_per_m3_K": 3.34, "heat_carriers": {"median_free_path_nm": 19, "median_speed_km_per_s": 3.7, "median_lifetime_ps": 4.4, "percent_of_heat_capacity_that_carries_half_the_heat": 0.91}, "frequency_below_which_heat_is_carried_cm-1": {"50%": 88, "90%": 232}, "percent_of_heat_by_frequency_cm-1": {"0 to 50": 19, "50 to 100": 39, "100 to 150": 21, "150 to 200": 8, "200 to 250": 5, "250 to 300": 4, "over 300": 4}, "percent_of_heat_by_branch": {"1": 26, "2": 18, "3": 21, "4": 6, "5": 7, "6": 3, "7 to 54": 21}, "modes_that_carry_the_most_heat": [{"branch": 3, "at": "q = (1/9, 0, 1/5)", "equivalent_wavevectors": 8, "frequency_cm-1": 82, "speed_km_per_s": 7.5, "lifetime_ps": 10, "percent_of_heat": 5.4}, {"branch": 1, "at": "q = (1/9, 0, 0)", "equivalent_wavevectors": 4, "frequency_cm-1": 33, "speed_km_per_s": 4.1, "lifetime_ps": 43, "percent_of_heat": 4.3}, {"branch": 3, "at": "q = (0, 0, 1/5)", "equivalent_wavevectors": 2, "frequency_cm-1": 62, "speed_km_per_s": 8.5, "lifetime_ps": 21, "percent_of_heat": 3.9}, {"branch": 1, "at": "q = (1/9, 0, 1/5)", "equivalent_wavevectors": 8, "frequency_cm-1": 43, "speed_km_per_s": 3.9, "lifetime_ps": 25, "percent_of_heat": 3.6}, {"branch": 3, "at": "q = (1/9, 0, 0)", "equivalent_wavevectors": 4, "frequency_cm-1": 53, "speed_km_per_s": 6.6, "lifetime_ps": 13, "percent_of_heat": 3.3}, {"branch": 2, "at": "q = (1/9, 0, 1/5)", "equivalent_wavevectors": 8, "frequency_cm-1": 53, "speed_km_per_s": 4.9, "lifetime_ps": 9.3, "percent_of_heat": 2.2}, {"branch": 2, "at": "q = (1/9, 0, 0)", "equivalent_wavevectors": 4, "frequency_cm-1": 46, "speed_km_per_s": 5.7, "lifetime_ps": 11, "percent_of_heat": 2.1}, {"branch": 1, "at": "q = (1/9, 1/9, 1/5)", "equivalent_wavevectors": 8, "frequency_cm-1": 41, "speed_km_per_s": 3.2, "lifetime_ps": 22, "percent_of_heat": 2.1}], "heat_capacity_weighted_anharmonic_linewidth_percent_of_frequency": 2.9, "cubic_forces_at_classical_thermal_displacements_percent_of_harmonic": 19, "four_phonon_percent_of_heat_carrying_phonons_scattering": 7, "tunnelling_percent_of_conductivity": 9}, "structure": {"cell": {"a": 4.69, "c": 9.326}, "sites": [["Mn", "2a", 0, 0, 0], ["Zr", "2a", 0, 0, 0.3327], ["Sn", "2a", 0, 0, 0.6655], ["O", "4c", 0.1855, 0.1855, 0.8429], ["O", "4c", 0.1898, 0.1898, 0.155], ["O", "4c", 0.2102, 0.2102, 0.5006]], "relaxed_in": "r²SCAN+U (U = 1.7 eV on Mn)", "starting_structure": "a calculated one from the Alexandria database"}, "ground_state": {"method": "r²SCAN+U", "program": "dft", "energy_above_hull_meV_per_atom": 84, "magnetic_order": "antiferromagnetic"}, "notes_on_the_results": {"notes": ["The conductivity would be 7% higher without four-phonon scattering, and 1% higher in the relaxation-time approximation.", "Our own correction for the longest sound waves, which phono3py's mesh samples poorly, gives 13% of the conductivity.", "The grains' walls are taken to scatter every phonon. The conductivity in grains includes 0.67 W/(m K) of tunnelling, which was calculated again with the walls' scattering added to the modes' widths. The values by axis within one grain include tunnelling.", "Tunnelling isn't calculated again for the mean values without four-phonon scattering and with one isotope of each element, but is held at 0.67 W/(m K).", "By the fitted force constants, the lowest optical mode at Γ is 86 cm⁻¹, moving the atoms mostly perpendicular to c, with 56% of its kinetic energy on Zr and 37% on Sn; and the lowest mode of the waves that double the cell, at M, is 61 cm⁻¹, moving the atoms mostly perpendicular to c, with 51% of its kinetic energy on Zr, 32% on Sn and 16% on O. A mode can be low because its atoms are heavy, so these shares needn't show which atom is held most loosely.", "A separate calculation of its harmonic spectrum, by frozen waves, found no imaginary mode at its own wavevectors."]}, "run_times": {"this_property": ["Drawing of randomly displaced supercells: 4 s on 4 vCPUs (AMD EPYC).", "r²SCAN+U single point, 44 runs (spin-polarised): from 38 s (108 atoms, 6 k-points) to 5.0 min (180 atoms, 12 k-points) on 16 vCPUs, summing to 63 min.", "PBEsol+U single point (36 atoms, 32 k-points, spin-polarised): 22 s on 4 vCPUs (AMD EPYC).", "PBEsol+U single point (36 atoms, 100 k-points, spin-polarised): 19 s on 16 vCPUs (AMD EPYC).", "PBEsol+U relaxation (36 atoms, 32 k-points, spin-polarised, 5 steps): 21 s on 16 vCPUs (AMD EPYC).", "PBEsol+U single point with band energies, 2 runs (36 atoms, 100 k-points, spin-polarised): 17 s (bands at 3 k-points) and 43 s (bands at 39 k-points) on 16 vCPUs.", "PBEsol+U DFPT permittivity and Born charges with their ground state (36 atoms, 75 k-points, further k-points of its own for the field's response, spin-polarised): 2.3 min on 16 vCPUs (AMD EPYC).", "phono3py and FourPhonon, phonon Boltzmann transport with three-phonon scattering and randomly sampled four-phonon processes, after a fit of force constants to given forces (18 atoms, 405 three-phonon q-points): 3.0 min on 16 vCPUs (Intel Xeon).", "Together these used 19 vCPU-hours."]}}